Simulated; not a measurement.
{"formula": "K2TcCl6", "space_group": "Fm-3m", "property": "infrared spectrum", "method": {"name": "r²SCAN+rVV10, from the harmonic vibrations at Γ and the Born charges, with those charges from Berry phases, and with the electronic permittivity in HSE06", "program": "dft", "known_error": "In our tests of r²SCAN on 200 measured infrared and Raman lines of 41 crystals, half of the frequencies were within 1.6% and nine in ten within 7%, soft ones worst, but no intensity was compared with a measurement; none of those tests was on a magnet."}, "notes": ["In our tests HSE06's electronic permittivity was 5% below the measured one in MnO, and 7 to 25% below PBEsol+U's in four oxides.", "By symmetry, the optical modes are A1g + Eg + 2T2g, seen in Raman spectra alone; 3T1u, seen in infrared spectra alone; and T1g + T2u, seen in neither.", "Only a few kinds of bond are examined in naming a mode's motion, so it may also stretch others.", "The magnetic order has less symmetry than the atoms, and the modes are averaged over its domains, so any splitting that it causes is left out.", "The lines are at their harmonic, transverse frequencies, and a negative one is imaginary. Stability away from Γ wasn't calculated. Intensities are areas, averaged over directions and for a mole of the formula as it's written. A relative one has the largest as 100, and is null where symmetry forbids the line. Only the main shares of the kinetic energy are given.", "The remaining notes are on the crystal's structure and ground state.", "Without a U, the gap in r²SCAN+rVV10 of a compound with moments on an open d shell can be several times too narrow.", "r²SCAN+rVV10 can choose the wrong magnetic order, or give one to a crystal that really has none."], "caution": "Some of these results are doubtful; see the notes after them.", "structure": {"cell": {"a": 9.712}, "sites": [["K", "8c", 0.25, 0.25, 0.25], ["Tc", "4a", 0, 0, 0], ["Cl", "24e", 0.2426, 0, 0]], "relaxed_in": "r²SCAN+rVV10", "starting_structure": "a calculated one from the Materials Project"}, "values": {"infrared_active_lines": 3, "strongest_line_cm-1": null, "as_calculated_for_the_unstable_structure": {"strongest_line_cm-1": 334, "its_intensity_km_per_mol": 899, "total_intensity_km_per_mol": 1254, "highest_polar_longitudinal_frequency_cm-1": 366, "lines": [{"frequency_cm-1": -23, "symmetry": "T1g", "relative_intensity": null, "raman_active": false, "kinetic_energy": "Cl 100%", "motion": "turns TcCl₆ groups"}, {"frequency_cm-1": 77, "symmetry": "T1u", "relative_intensity": 29, "raman_active": false, "kinetic_energy": "K 80%"}, {"frequency_cm-1": 77, "symmetry": "T2g", "relative_intensity": null, "raman_active": true, "kinetic_energy": "K 99%"}, {"frequency_cm-1": 122, "symmetry": "T2u", "relative_intensity": null, "raman_active": false, "kinetic_energy": "Cl 100%", "motion": "bends TcCl₆ groups"}, {"frequency_cm-1": 176, "symmetry": "T2g", "relative_intensity": null, "raman_active": true, "kinetic_energy": "Cl 99%", "motion": "bends TcCl₆ groups"}, {"frequency_cm-1": 182, "symmetry": "T1u", "relative_intensity": 10, "raman_active": false, "kinetic_energy": "Cl 72%, Tc 28%", "motion": "bends TcCl₆ groups"}, {"frequency_cm-1": 281, "symmetry": "Eg", "relative_intensity": null, "raman_active": true, "kinetic_energy": "Cl 100%", "motion": "stretches Tc–Cl antisymmetrically"}, {"frequency_cm-1": 334, "symmetry": "T1u", "relative_intensity": 100, "raman_active": false, "kinetic_energy": "Cl 61%, Tc 39%", "motion": "stretches Tc–Cl antisymmetrically"}, {"frequency_cm-1": 346, "symmetry": "A1g", "relative_intensity": null, "raman_active": true, "kinetic_energy": "Cl 100%", "motion": "stretches Tc–Cl symmetrically"}]}}, "ground_state": {"method": "r²SCAN+rVV10", "program": "dft", "energy_above_hull_meV_per_atom": 0, "magnetic_order": "antiferromagnetic"}, "notes_on_the_results": {"notes": ["No line or strength counts as a value, since the structure is unstable.", "The Born charges, as means over directions and each element's atoms, are 1.23 for K, 3.48 for Tc and −0.99 for Cl. A line's dipole needn't follow from the mean Born charges, since their principal values run from −1.84 to −0.57 for Cl. A flat surface's strongest phonon polariton, at which the permittivity is −1, lies at 358 cm⁻¹.", "An imaginary frequency means that in r²SCAN+rVV10 the crystal would distort along that vibration. Moving the atoms along the vibration at 23i cm⁻¹ would lower the space group to I4/m, R-3 or C2/m, or further, depending on how its components are combined."]}, "run_times": {"this_property": ["r²SCAN+rVV10 finite-difference Γ-point phonons with their ground state (18 atoms, 36 k-points, spin-polarised): 77 s on 16 vCPUs (AMD EPYC).", "r²SCAN+rVV10 single point with Berry-phase polarisation, 11 runs (18 atoms, 75 k-points, spin-polarised): 9 to 31 s each on 16 vCPUs, summing to 3.2 min.", "HSE06 single point (18 atoms, 18 k-points, spin-polarised): 23 s on 16 vCPUs (AMD EPYC).", "HSE06 DFPT permittivity and Born charges with their ground state (18 atoms, 18 k-points, further k-points of its own for the field's response, spin-polarised): 3.3 min on 32 vCPUs (AMD EPYC).", "Together these used 3.1 vCPU-hours."]}}